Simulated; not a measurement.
{"formula": "Sr2NiTeO6", "space_group": "C2/m", "property": "relaxed structure and formation energy", "method": {"name": "r²SCAN+U (U = 2.4 eV on Ni)", "program": "dft", "known_error": "On oxides and halides with a U in our tests, it missed measured formation enthalpies by 0.03 eV per atom and volumes by 1% on average. Its competing phases and elements may have used any of our builds. Put on one zero, their energies agreed within 0.13 meV per atom in nine of ten, but about one magnetic run in fifty ended in another state."}, "notes": ["A learned potential took the relaxation's first steps, and DFT finished it. No distortion of lower symmetry was looked for, except any that an order of spins or orbitals brings, so the crystal may be unstable against one.", "The values with spin–orbit coupling rest on a further run, with no atom moved and the spins started along c. All the others leave it out.", "The hull is built from a list of measured and predicted phases of these elements, in the same method. Most of those were relaxed by a learned potential and then loosely by DFT, which in a few left the potential's cell as it was.", "The energies of the metals with a U, and of O₂, F₂ and Cl₂, each have a shift that is fitted to measured formation enthalpies.", "A label such as O1 counts that element's sites, in the structure's order.", "The formation energy is relative to fcc Sr (ferromagnetic in r²SCAN, unlike the real metal; the moments lower that metal by about 8 meV per Sr atom), Ni's fitted energy, trigonal Te and O₂'s fitted energy.", "Its gap is called direct or indirect in the zone of the magnetic cell, which is twice as large as the crystal's primitive cell and folds its bands.", "In our tests on oxides of divalent Mn or Ni, the gap in r²SCAN with a U was mostly too narrow, by up to 1.8 eV.", "r²SCAN+U can choose the wrong magnetic order, or give one to a crystal that really has none."], "structure": {"cell": {"a": 9.681, "b": 5.584, "c": 5.649, "beta": 125.54}, "sites": [["Sr", "4i", 0.2503, 0, 0.7475], ["Ni", "2a", 0, 0, 0], ["Te", "2d", 0, 0.5, 0.5], ["O", "4i", 0.2595, 0, 0.2026], ["O", "8j", 0.0302, 0.2581, 0.2915]], "relaxed_in": "r²SCAN+U (U = 2.4 eV on Ni)", "before_relaxation": {"source": "a calculated one from the Materials Project", "space_group": "C2/m", "cell": {"a": 9.787, "b": 5.645, "c": 5.715, "beta": 125.51}, "sites": [["Sr", "4i", 0.2502, 0, 0.746], ["Ni", "2a", 0, 0, 0], ["Te", "2d", 0, 0.5, 0.5], ["O", "4i", 0.2596, 0, 0.1967], ["O", "8j", 0.034, 0.2575, 0.2952]]}}, "values": {"formation_energy_eV_per_atom": -2.228, "energy_above_hull_meV_per_atom": 0, "band_gap_eV": 2.96, "gap_is_direct": true, "least_direct_gap_eV": 2.96, "density_g_per_cm3": 6.12, "volume_Å3_per_atom": 12.42, "magnetic_order": "antiferromagnetic", "kind_of_order_is_decided_in_this_method": true, "net_moment_μB_per_formula_unit": 0.0, "formation_energy_with_spin_orbit_eV_per_atom": -2.22, "band_gap_with_spin_orbit_eV": 2.96, "dimensions_of_bonding": 3, "is_polar": false, "nearest_neighbours_Å": {"Te–O": 1.92, "Ni–O": 2.07, "Sr–O": 2.52}, "neighbours": {"Sr": "11 O at 2.52 to 2.99 Å [1 more O at 3.13 Å]", "Ni": "6 O (2 at 2.07 and 4 at 2.08 Å) [NiO₆ octahedron]", "Te": "6 O at 1.92 Å [TeO₆ octahedron]", "O1": "1 Te at 1.92 Å, 1 Ni at 2.07 Å (Te–O–Ni 161°) and 3 Sr (1 at 2.52 and 2 at 2.81 Å)", "O2": "1 Te at 1.92 Å, 1 Ni at 2.08 Å (Te–O–Ni 166°) and 4 Sr (2 at 2.62 to 2.63 and 2 at 2.97 to 2.99 Å)"}, "shortest_distances_of_other_pairs_Å": {"Sr–Ni": 3.42, "Sr–Sr": 3.93}, "lowest_mixture_of_other_formulas": [{"formula": "Sr3TeO6", "space_group": "P-1", "share_of_atoms": 0.5, "formation_energy_eV_per_atom": -2.647, "structure_is_from": "the Materials Project"}, {"formula": "SrNi2TeO6", "space_group": "C2/m", "share_of_atoms": 0.5, "formation_energy_eV_per_atom": -1.751, "structure_is_from": "our own calculations"}], "energy_above_that_mixture_meV_per_atom": -28}, "measured": ["The measured optical gap is 3.97 eV, at room temperature, by diffuse reflectance, on a powder, taken here to be of the form with space group C2/m (Zaraq et al., Dalton Transactions, 2022).", "Another published value of the optical gap is 3.71 eV, from a Tauc plot for direct transitions, at 298 K, by diffuse reflectance, on a powder, taken here to be of the form with space group C2/m (Alias et al., 2021).", "The measured magnetic order is antiferromagnetic, at 2 K, by magnetometry, on a nanocrystalline powder (Bijelić et al., Molecules, 2020).", "The measured Néel temperature is 35 K, from the maximum of the susceptibility, on a nanocrystalline powder (Bijelić et al., Molecules, 2020).", "The measured highest Raman-active phonon that isn't an LO mode is 762 cm⁻¹, at room temperature, by Raman spectroscopy, on a powder (Bijelić et al., Molecules, 2020).", "A real order can be non-collinear, or repeat over a longer distance than any of the few arrangements that are calculated.", "Measured: density 6.15 g/cm³ (monoclinic distorted perovskite, X-ray density, X-ray diffraction).", "Measured: volume 12.33 Å³/atom (diffraction).", "Measured: volume 12.34 Å³/atom (diffraction)."], "notes_on_the_results": {"notes": ["Through its 11 O, Sr shares faces with 4 Sr, 3 Ni and 3 Te, edges with 2 Sr, 1 Ni and 1 Te, and corners with 10 Sr. Through its 6 O, Ni shares faces with 6 Sr, edges with 2 Sr, and corners with 6 Te. Through its 6 O, Te shares faces with 6 Sr, edges with 2 Sr, and corners with 6 Ni.", "Another structure of this formula, one from the Materials Project in space group I4/m, is level with the crystal, and has nearly the same volume.", "The relaxed crystal is itself among the listed phases, one from the Materials Project, and the Materials Project or the COD lists a sample in its space group.", "Occupations of the d shells' natural orbitals, out of 1 for each spin, with U = 2.4 eV on Ni: Ni, majority 1.00 × 3, 0.99 × 2 and minority 1.00 × 3, 0.13, 0.12."]}, "run_times": {"relaxation_and_ground_state": ["r²SCAN+U single point, 7 runs: from 7 s (10 atoms, 4×4×4 k-mesh, light settings) to 12 s (20 atoms, 32 k-points, spin-polarised, light settings) on 4 vCPUs (AMD EPYC), summing to 69 s.", "r²SCAN+U single point, 6 runs (spin-polarised): from 6 s (20 atoms, 32 k-points, light settings) to 24 s (20 atoms, 192 k-points) on 16 vCPUs (AMD EPYC), summing to 64 s.", "r²SCAN+U relaxation (10 atoms, 4×4×4 k-mesh, spin-polarised, 5 steps): 10 s on 16 vCPUs (AMD EPYC).", "r²SCAN+U single point with band energies, 3 runs (20 atoms, spin-polarised): from 11 s (24 k-points, bands at 11 k-points) to 53 s (192 k-points, bands at 146 k-points) on 16 vCPUs (AMD EPYC), summing to 87 s.", "r²SCAN+U+SOC single point with band energies (20 atoms, 24 k-points, bands at 11 k-points): 1.7 min on 16 vCPUs (AMD EPYC).", "Together these used 74 vCPU-minutes."]}}